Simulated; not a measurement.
{"material": "amorphous SiO₂/largely crystalline HfO₂ with an oxide layer of 75% Ac and 25% Pb", "family": "dipole layers between amorphous silica and largely crystalline hafnia", "design": {"dopant": "Pb", "codopant": "Ac", "share": 75}, "added_cations_1e14_per_cm2": {"Ac": 5.44, "Pb": 1.81}, "method": "Learned potentials made this structure. NEP89 quenched the two films, and PET-MAD relaxed them, and then, with every mass set to 25 u, melted the middle of the stack at 5000 K, held it at 3200 K for 4.5 ps, cooled it to 1400 K in 9 ps and then to 100 K, and relaxed it. r²SCAN at 500 eV (PAW, Γ point, dipole correction) then relaxed it for up to 12 steps, towards 0.12 eV/Å. Atoms tagged 0 stayed where the potentials put them, and those tagged 2 moved as one body. The undoped stacks' and crystalline oxides' values were calculated beforehand in the DFT code, with the same PAW files. A threshold shift is the vacuum step of a blank, which is the same stack with a layer of HfO₂, less this stack's.", "check_against_measurements": "This method missed its check: for six elements, differences between mean shifts were 0.32 V off, where 0.25 was allowed and predicting no change gives 0.44. That supports a large change's direction, and not its size. The other quantities are unchecked. No measured shift was compared for Ac. No measured shift was compared for Pb.", "limits": "There is no silicon channel, gate metal or fixed charge, and the layer was put at the interface by hand. The potentials have no explicit long-range electrostatics. PET-MAD's energies favour large dipoles more than r²SCAN's do, so it probably exaggerates differences between layers. The slab's free faces can set its gap. The melt's height is fixed by an assumed volume for each oxide, which the added thickness mostly repeats.", "note": "This is one small glass. Its step scatters from glass to glass by 0.6 to 1.2 V, depending on the layer, so only the mean of many is a prediction. A state's shares are as the DFT code divides it among the atoms, and another division would give other shares.", "zero_of_the_shifts": "The blank only adds HfO₂ to HfO₂, which should shift nothing, yet its vacuum step lies 0.26 ± 0.05 V from that of the stack with no layer, for an unknown cause. So the zero of these shifts is unsure by about that much, and those from the blank were mostly more negative than the measured ones.", "threshold_shift_of_all_cells_V": {"mean": -0.815, "standard_error": 0.072, "cells": 127, "mean_from_the_stack_with_no_layer": -0.549}, "r2SCAN": {"vacuum_step_hafnia_less_silica_eV": 0.062, "slab_gap_eV": 3.835, "highest_filled_state_shares": {"O": 0.95, "Si": 0.0, "Hf": 0.04, "Ac": 0.01, "Pb": 0.0}, "lowest_empty_state_shares": {"O": 0.44, "Si": 0.03, "Hf": 0.03, "Ac": 0.04, "Pb": 0.47}, "threshold_shift_V": -1.207, "largest_force_left_eV_per_angstrom": 0.103, "dopants": {"Ac": {"effective_coordination_number": 5.1, "oxygen_bond_angstrom": 2.504, "share_of_its_oxygens_on_Si": 0.43, "share_of_its_oxygens_on_Hf": 0.61}, "Pb": {"effective_coordination_number": 3.61, "oxygen_bond_angstrom": 2.356, "share_of_its_oxygens_on_Si": 0.8, "share_of_its_oxygens_on_Hf": 0.2}}, "Si_O_Si_bridges": 41, "oxygens_on_one_Si": 14, "O_O_bonds": 0}, "structure_from_the_learned_potentials": {"cell_angstrom": [10.5, 10.5, 30.0], "elements": "O O O O O O O O O Si O O Si Si O Si Si Si O O O O O O O Si O O O O O Si O O O O O O O O O O Si Si Si O Si O O O Si O O O Si Si O O Si Si Si O Si O Si Si O O Si O Si Si O Hf O O Hf Hf Hf O O Hf Hf O O O O Hf O O O O Hf Hf Hf Hf Hf O O O O Hf Hf O O O Hf O Hf O O O Hf Hf O O Hf O O Hf O Hf O O O Hf Hf O O O O O O Hf O O O O O O O O O O Ac O O O O Ac O O O Pb Ac O O Ac Ac O O Pb Ac", "tags": "0110111011010100010100100010011100100001110011011111110100010000010011112111221212211112112211111122211222221222112122222212122111112212221211111111111111111111111", "positions_angstrom": [[2.528, 2.356, 7.887], [2.207, 7.328, 11.129], [9.655, 0.185, 10.739], [9.384, 2.866, 5.614], [1.063, 2.088, 10.204], [4.397, 1.158, 13.602], [5.16, 6.655, 12.321], [5.701, 1.542, 8.272], [4.919, 1.857, 10.912], [2.357, 8.325, 9.828], [9.777, 0.232, 5.884], [9.222, 5.429, 9.936], [1.121, 2.605, 8.661], [7.272, 9.089, 16.282], [4.651, 5.591, 5.344], [5.046, 5.304, 8.498], [5.757, 1.38, 6.659], [10.09, 9.456, 9.796], [10.267, 6.33, 7.699], [7.705, 0.163, 16.446], [6.161, 8.542, 8.002], [0.676, 4.146, 8.504], [4.012, 4.219, 16.967], [8.3, 8.687, 6.332], [2.06, 7.514, 8.485], [2.782, 2.344, 6.268], [4.969, 3.63, 12.891], [6.246, 7.569, 5.559], [6.214, 5.723, 7.467], [9.562, 8.038, 10.346], [1.228, 9.482, 9.894], [9.202, 6.628, 11.047], [2.756, 3.814, 5.58], [6.211, 10.37, 6.185], [7.315, 2.685, 10.292], [10.495, 1.789, 7.819], [9.468, 9.701, 8.338], [2.093, 6.323, 6.175], [4.251, 1.66, 6.046], [3.86, 8.934, 9.642], [9.465, 2.544, 11.751], [2.129, 5.629, 13.231], [6.706, 8.83, 6.505], [8.045, 3.649, 6.2], [3.169, 1.434, 14.781], [7.958, 4.154, 12.748], [3.29, 5.213, 6.163], [6.862, 1.782, 12.661], [8.416, 8.214, 15.455], [4.844, 6.606, 9.42], [5.252, 2.072, 12.537], [5.352, 3.996, 9.396], [6.259, 8.478, 10.573], [10.381, 6.33, 12.142], [1.117, 7.121, 7.214], [7.859, 2.82, 11.844], [1.428, 1.684, 5.619], [7.371, 4.934, 5.372], [9.78, 4.975, 8.466], [0.064, 1.403, 11.324], [6.162, 5.963, 5.861], [6.855, 2.518, 6.224], [9.676, 9.382, 6.767], [8.59, 4.231, 7.64], [10.389, 1.69, 6.188], [5.294, 8.194, 9.331], [3.717, 4.89, 7.693], [0.492, 8.458, 6.522], [6.42, 7.694, 11.997], [7.787, 6.779, 11.815], [5.822, 2.443, 9.655], [1.381, 6.896, 12.532], [3.599, 9.127, 24.656], [5.431, 1.274, 20.426], [6.996, 2.655, 20.223], [10.497, 10.181, 17.079], [1.85, 2.726, 24.226], [1.85, 7.975, 24.223], [3.051, 2.72, 17.711], [7.101, 6.686, 24.592], [1.62, 5.722, 18.685], [3.599, 5.311, 23.125], [5.35, 7.974, 24.224], [1.527, 8.314, 19.155], [2.159, 3.268, 19.54], [1.413, 8.173, 13.475], [7.231, 0.242, 21.043], [0.103, 0.062, 23.125], [8.846, 0.383, 19.006], [5.534, 6.064, 18.652], [0.097, 3.877, 24.649], [5.348, 9.442, 22.836], [0.244, 9.755, 19.099], [7.446, 9.354, 19.46], [0.277, 4.149, 18.938], [2.07, 6.71, 20.372], [8.8, 6.505, 16.688], [0.12, 5.721, 20.884], [0.1, 6.687, 24.592], [3.601, 1.437, 24.598], [1.85, 4.191, 22.834], [9.238, 1.257, 17.039], [5.304, 6.607, 20.486], [8.852, 9.446, 22.832], [1.852, 1.464, 22.644], [8.853, 6.716, 22.638], [8.85, 2.724, 24.219], [0.101, 9.129, 24.65], [8.743, 1.793, 20.497], [7.097, 3.875, 24.645], [5.346, 1.462, 22.638], [7.101, 1.436, 24.589], [8.744, 6.57, 20.497], [1.781, 1.634, 20.579], [5.35, 6.714, 22.64], [4.653, 2.371, 18.95], [5.348, 2.725, 24.219], [8.849, 4.194, 22.831], [8.855, 1.466, 22.636], [0.099, 5.31, 23.124], [1.852, 6.713, 22.64], [7.1, 0.059, 23.123], [0.179, 0.28, 20.92], [3.6, 3.878, 24.651], [3.151, 7.931, 16.15], [7.099, 5.311, 23.124], [3.6, 0.06, 23.129], [3.815, 7.89, 20.058], [3.597, 5.498, 21.002], [10.38, 5.803, 15.755], [7.139, 5.397, 20.956], [5.676, 10.262, 19.067], [1.853, 9.439, 22.832], [8.851, 7.977, 24.22], [6.957, 7.876, 20.613], [3.6, 6.686, 24.595], [0.1, 1.436, 24.595], [5.347, 4.192, 22.829], [9.088, 2.873, 18.281], [7.1, 9.127, 24.649], [5.696, 9.037, 15.972], [3.563, 0.622, 20.99], [1.86, 0.63, 18.817], [1.146, 3.475, 17.19], [4.184, 8.825, 14.157], [9.348, 8.401, 19.811], [2.331, 2.773, 14.506], [2.394, 0.011, 14.679], [7.532, 5.168, 16.211], [6.401, 4.059, 18.174], [9.802, 1.768, 15.223], [6.412, 8.714, 13.199], [7.529, 8.272, 17.715], [6.426, 5.153, 13.98], [0.116, 9.913, 14.467], [10.431, 2.88, 20.553], [0.731, 1.042, 12.712], [2.302, 5.809, 16.356], [0.17, 3.595, 14.109], [9.106, 5.706, 18.614], [3.742, 1.372, 16.316], [3.706, 4.997, 11.56], [3.676, 9.306, 18.046]]}, "structure_after_r2SCAN": {"cell_angstrom": [10.5, 10.5, 30.0], "elements": "O O O O O O O O O Si O O Si Si O Si Si Si O O O O O O O Si O O O O O Si O O O O O O O O O O Si Si Si O Si O O O Si O O O Si Si O O Si Si Si O Si O Si Si O O Si O Si Si O Hf O O Hf Hf Hf O O Hf Hf O O O O Hf O O O O Hf Hf Hf Hf Hf O O O O Hf Hf O O O Hf O Hf O O O Hf Hf O O Hf O O Hf O Hf O O O Hf Hf O O O O O O Hf O O O O O O O O O O Ac O O O O Ac O O O Pb Ac O O Ac Ac O O Pb Ac", "tags": "0110111011010100010100100010011100100001110011011111110100010000010011112111221212211112112211111122211222221222112122222212122111112212221211111111111111111111111", "positions_angstrom": [[2.528, 2.356, 7.887], [2.306, 7.373, 11.076], [9.737, 0.204, 10.735], [9.384, 2.866, 5.614], [1.16, 2.076, 10.167], [4.602, 1.206, 13.525], [5.331, 6.802, 12.373], [5.701, 1.542, 8.272], [5.04, 1.876, 10.901], [2.409, 8.366, 9.792], [9.777, 0.232, 5.884], [9.247, 5.443, 9.927], [1.121, 2.605, 8.661], [7.725, 9.099, 16.147], [4.651, 5.591, 5.344], [5.046, 5.304, 8.498], [5.757, 1.38, 6.659], [10.162, 9.482, 9.782], [10.267, 6.33, 7.699], [8.27, 0.147, 16.249], [6.161, 8.542, 8.002], [0.676, 4.146, 8.504], [4.564, 4.173, 16.768], [8.3, 8.687, 6.332], [2.06, 7.514, 8.485], [2.782, 2.344, 6.268], [5.203, 3.694, 12.854], [6.246, 7.569, 5.559], [6.214, 5.723, 7.467], [9.724, 8.037, 10.331], [1.302, 9.547, 9.811], [9.338, 6.634, 11.046], [2.756, 3.814, 5.58], [6.211, 10.37, 6.185], [7.396, 2.761, 10.209], [10.495, 1.789, 7.819], [9.468, 9.701, 8.338], [2.093, 6.323, 6.175], [4.251, 1.66, 6.046], [3.915, 8.963, 9.598], [9.569, 2.646, 11.586], [2.337, 5.718, 13.19], [6.706, 8.83, 6.505], [8.045, 3.649, 6.2], [3.339, 1.49, 14.655], [8.082, 4.259, 12.649], [3.29, 5.213, 6.163], [7.056, 1.847, 12.588], [8.787, 8.185, 15.246], [4.863, 6.61, 9.415], [5.443, 2.131, 12.502], [5.378, 3.993, 9.355], [6.374, 8.461, 10.509], [10.556, 6.282, 12.076], [1.117, 7.121, 7.214], [7.982, 2.924, 11.757], [1.428, 1.684, 5.619], [7.371, 4.934, 5.372], [9.78, 4.975, 8.466], [0.134, 1.454, 11.288], [6.162, 5.963, 5.861], [6.855, 2.518, 6.224], [9.676, 9.382, 6.767], [8.59, 4.231, 7.64], [10.389, 1.69, 6.188], [5.333, 8.191, 9.343], [3.717, 4.89, 7.693], [0.492, 8.458, 6.522], [6.605, 7.792, 11.983], [7.951, 6.852, 11.827], [5.893, 2.464, 9.637], [1.522, 6.944, 12.495], [4.22, 9.19, 24.482], [6.01, 1.279, 20.252], [7.528, 2.689, 20.088], [11.006, 10.3, 16.942], [2.471, 2.79, 24.052], [2.472, 8.039, 24.05], [3.551, 2.736, 17.59], [7.723, 6.749, 24.418], [2.212, 5.83, 18.521], [4.22, 5.374, 22.951], [5.971, 8.038, 24.05], [2.135, 8.459, 19.151], [2.764, 3.373, 19.437], [1.499, 8.232, 13.393], [7.836, 0.287, 20.884], [0.724, 0.125, 22.951], [9.398, 0.434, 18.882], [6.242, 6.068, 18.491], [0.719, 3.94, 24.475], [5.97, 9.505, 22.662], [0.817, 9.841, 18.948], [8.041, 9.385, 19.321], [0.869, 4.251, 18.855], [2.711, 6.779, 20.196], [9.263, 6.518, 16.518], [0.726, 5.758, 20.709], [0.722, 6.751, 24.418], [4.222, 1.5, 24.424], [2.472, 4.254, 22.66], [9.715, 1.333, 16.965], [5.934, 6.623, 20.304], [9.473, 9.509, 22.658], [2.473, 1.527, 22.47], [9.474, 6.78, 22.464], [9.471, 2.788, 24.045], [0.722, 9.192, 24.476], [9.313, 1.885, 20.329], [7.718, 3.938, 24.471], [5.968, 1.526, 22.464], [7.722, 1.499, 24.415], [9.346, 6.622, 20.318], [2.363, 1.715, 20.426], [5.971, 6.777, 22.466], [5.197, 2.303, 18.742], [5.969, 2.788, 24.045], [9.47, 4.257, 22.657], [9.477, 1.529, 22.462], [0.72, 5.374, 22.95], [2.474, 6.776, 22.467], [7.721, 0.122, 22.949], [0.77, 0.348, 20.761], [4.221, 3.941, 24.478], [3.598, 7.959, 16.058], [7.72, 5.374, 22.95], [4.221, 0.123, 22.956], [4.466, 7.896, 19.844], [4.229, 5.542, 20.839], [10.834, 5.871, 15.586], [7.775, 5.431, 20.803], [6.282, 10.275, 18.915], [2.474, 9.502, 22.658], [9.472, 8.041, 24.046], [7.573, 7.906, 20.472], [4.221, 6.749, 24.422], [0.721, 1.499, 24.422], [5.969, 4.255, 22.656], [9.616, 2.921, 18.262], [7.722, 9.19, 24.475], [6.144, 9.094, 15.904], [4.149, 0.654, 20.82], [2.402, 0.77, 18.639], [1.666, 3.561, 17.113], [4.465, 8.973, 14.112], [9.941, 8.448, 19.616], [2.6, 2.883, 14.379], [2.558, 0.089, 14.497], [8.075, 5.126, 15.953], [6.96, 4.014, 18.004], [10.1, 1.942, 15.159], [6.679, 8.918, 13.07], [8.089, 8.302, 17.564], [6.651, 5.22, 14.032], [0.234, 10.003, 14.369], [11.034, 2.939, 20.437], [0.831, 1.186, 12.662], [2.81, 5.768, 16.124], [0.393, 3.75, 13.985], [9.672, 5.762, 18.427], [3.993, 1.346, 16.152], [3.917, 5.086, 11.619], [4.22, 9.423, 17.898]]}, "run_times": ["melt and quench of 2 cells with the learned potential PET-MAD, 64 runs (163 atoms): 2,033 to 6,212 s each on 4 vCPUs (AMD EPYC, Intel Xeon).", "r²SCAN relaxation, 128 runs (163 atoms): 341 to 1,994 s each on 16 vCPUs (AMD EPYC, Intel Xeon).", "HSE06 single point, 4 runs (163 atoms): 802 to 1,280 s each on 16 vCPUs (AMD EPYC, Intel Xeon)."]}